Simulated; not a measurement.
{"formula": "Co2TiSe3", "space_group": "P2_1/m", "property": "altermagnetism and spin splitting", "method": {"name": "r²SCAN+rVV10", "program": "dft", "known_error": "Its classing of a given order agreed with a second analysis for all 137 antiferromagnets in our tests, so it is as sure as the calculated order and structure."}, "notes": ["The remaining notes are on the crystal's structure and ground state.", "Without a U, r²SCAN+rVV10 can turn an insulating sulfide or selenide with moments into a metal, as r²SCAN did GaV₄S₈ in our tests, though most such metals had no gap in HSE06 either.", "r²SCAN+rVV10 can give a metal moments that are too large, or that the real one lacks, and can choose the wrong order.", "r²SCAN puts the magnetic metals Cr, Fe and Co too low in energy beside many of their compounds, so this crystal's energy above the hull may be too high."], "caution": "The crystal's structure or ground state is in some doubt; see the notes after the results.", "values": {"is_altermagnet": false, "largest_spin_moment_within_a_sphere_μB": 1.85}, "structure": {"cell": {"a": 7.058, "b": 3.524, "c": 9.663, "beta": 103.14}, "sites": [["Co", "2e", 0.0349, 0.25, 0.4306], ["Co", "2e", 0.5896, 0.25, 0.0855], ["Ti", "2e", 0.2425, 0.25, 0.7102], ["Se", "2e", 0.5896, 0.25, 0.8363], ["Se", "2e", 0.7196, 0.25, 0.4892], ["Se", "2e", 0.9357, 0.25, 0.1748]], "relaxed_in": "r²SCAN+rVV10", "starting_structure": "a calculated one from the Alexandria database"}, "ground_state": {"method": "r²SCAN+rVV10", "program": "dft", "energy_above_hull_meV_per_atom": 93, "magnetic_order": "antiferromagnetic", "kind_of_order_is_decided_in_this_method": false}, "notes_on_the_results": {"notes": ["In the calculated order, spins are parallel out to 5.60 Å, and opposed in all of the Co1–Co2 pairs at 5.69 Å and in none at 6.12 Å. An element's sites are numbered as they come in the structure. The real crystal's pattern can be another.", "It isn't an altermagnet, since a translation takes one spin's atoms to the other's, which makes the two spins' bands the same at every k-point. None of the orders that were searched is one.", "The remaining notes are on the crystal's structure and ground state.", "The magnetic order is undecided, since the lowest states are too close to rank with confidence."]}}